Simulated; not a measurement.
{"formula": "LaCuSe2", "space_group": "P2_1/c", "property": "lattice thermal conductivity", "of": {"temperature_K": 300}, "method": {"name": "the phonons' Boltzmann equation with three-phonon, four-phonon and isotope scattering, and wave-like tunnelling between branches, on forces from r²SCAN+rVV10", "program": "The DFT code, phono3py 4.13 and FourPhonon 1.3, with our own scripts for the force constants", "known_error": "In our test of r²SCAN near 300 K on 7 crystals with such strongly damped phonons, it was typically a factor of 1.4 from the measured value, and mostly too low."}, "notes": ["The crystal is taken as perfectly ordered, and any mixing of its elements on one kind of site, as in a solid solution, would usually lower the conductivity, and greatly if their masses differ widely.", "The conductivity is a mean over directions, for the perfect lattice as it is at 0 K, whether or not that survives to this temperature.", "The strongest bonds set the cubic forces' share, which says little of a loosely held atom.", "The carriers' medians are weighted by the heat that each mode carries, and that of the free path needn't be the product of the other two. These medians follow whichever modes still carry the heat, so more scattering can raise them.", "The carriers' speed along a direction is only its part that way, and the figures that name no direction are of the mean.", "Branches are counted from the lowest at each wavevector.", "The phonons' mesh has 441 wavevectors, and a listed mode's share of the heat is that of all its equivalent wavevectors together. The modes nearest Γ also stand for the longer waves that the mesh misses, so their shares, and those of the lowest frequencies, depend on the mesh. The four-phonon rates are sampled at random, so the lifetime and share of a mode that is scattered mostly that way can be far off.", "Tunnelling between branches is in the conductivity, and is left out of the shares of the heat and of the medians.", "An element's sites are numbered in the order in which the structure lists them.", "Wavevectors q are in the reciprocal axes of the conventional cell.", "The remaining notes are on the crystal's structure and ground state.", "A crystal with this formula and space group has been made, but this one began from another, predicted structure, and needn't have the same arrangement of atoms.", "r²SCAN+rVV10 puts Cu's and Ag's filled d levels too high, so such a compound's gap is typically 0.6 to 1.1 eV too narrow, and can close."], "caution": "Some of these results are doubtful; see the notes after them.", "values": {"conductivity_W_per_m_K": 0.82, "conductivity_by_axis_W_per_m_K": {"a": 0.69, "b": 0.53, "c": 1.3}, "principal_conductivities_W_per_m_K": [0.53, 0.63, 1.3], "isotopically_pure_conductivity_W_per_m_K": 0.82, "conductivity_in_100_nm_grains_W_per_m_K": 0.73, "conductivity_by_axis_within_one_100_nm_grain_W_per_m_K": {"a": 0.6, "b": 0.49, "c": 1.1}, "frequency_below_which_heat_is_carried_in_100_nm_grains_cm-1": {"50%": 45, "90%": 130}, "percent_of_heat_by_the_lowest_three_branches_in_100_nm_grains": 45, "lattice_thermal_diffusivity_mm2_per_s": 0.48, "isochoric_heat_capacity_MJ_per_m3_K": 1.7, "heat_carriers": {"median_free_path_nm": 4.8, "median_speed_km_per_s": 1.7, "median_lifetime_ps": 2.5, "percent_of_heat_capacity_that_carries_half_the_heat": 1.2}, "heat_carriers_along_the_best_direction": {"median_speed_km_per_s": 1.6, "median_lifetime_ps": 2.3, "percent_of_heat_capacity_that_carries_half_the_heat": 0.72}, "heat_carriers_along_the_worst_direction": {"median_speed_km_per_s": 0.9, "median_lifetime_ps": 1.9, "percent_of_heat_capacity_that_carries_half_the_heat": 1.6}, "frequency_below_which_heat_is_carried_cm-1": {"50%": 39, "90%": 122}, "percent_of_heat_by_frequency_cm-1": {"0 to 20": 25, "20 to 40": 27, "40 to 60": 16, "60 to 80": 9, "80 to 100": 10, "100 to 120": 4, "120 to 140": 3, "140 to 160": 2, "over 160": 5}, "percent_of_heat_by_branch": {"1": 18, "2": 26, "3": 8, "4": 7, "5": 4, "6": 2, "7 to 48": 35}, "modes_that_carry_the_most_heat": [{"branch": 2, "at": "q = (1/9, 0, −1/7)", "equivalent_wavevectors": 2, "frequency_cm-1": 17, "speed_km_per_s": 2.3, "lifetime_ps": 62, "percent_of_heat": 5.1}, {"branch": 2, "at": "q = (0, 0, 1/7)", "equivalent_wavevectors": 2, "frequency_cm-1": 15, "speed_km_per_s": 2.5, "lifetime_ps": 44, "percent_of_heat": 4.2}, {"branch": 2, "at": "q = (1/9, 0, 0)", "equivalent_wavevectors": 2, "frequency_cm-1": 13, "speed_km_per_s": 2.2, "lifetime_ps": 36, "percent_of_heat": 2.5}, {"branch": 1, "at": "q = (1/9, 1/7, −1/7)", "equivalent_wavevectors": 4, "frequency_cm-1": 18, "speed_km_per_s": 2.0, "lifetime_ps": 20, "percent_of_heat": 2.2}, {"branch": 3, "at": "q = (0, 1/7, 0)", "equivalent_wavevectors": 2, "frequency_cm-1": 21, "speed_km_per_s": 2.7, "lifetime_ps": 14, "percent_of_heat": 1.9}, {"branch": 2, "at": "q = (1/9, 1/7, 0)", "equivalent_wavevectors": 4, "frequency_cm-1": 17, "speed_km_per_s": 1.9, "lifetime_ps": 17, "percent_of_heat": 1.8}, {"branch": 2, "at": "q = (1/9, 0, 1/7)", "equivalent_wavevectors": 2, "frequency_cm-1": 22, "speed_km_per_s": 2.2, "lifetime_ps": 28, "percent_of_heat": 1.7}, {"branch": 1, "at": "q = (0, 0, 1/7)", "equivalent_wavevectors": 2, "frequency_cm-1": 13, "speed_km_per_s": 2.0, "lifetime_ps": 26, "percent_of_heat": 1.6}], "heat_capacity_weighted_anharmonic_linewidth_percent_of_frequency": 6.7, "cubic_forces_at_classical_thermal_displacements_percent_of_harmonic": 23, "four_phonon_percent_of_heat_carrying_phonons_scattering": 19, "tunnelling_percent_of_conductivity": 31}, "structure": {"cell": {"a": 6.796, "b": 7.114, "c": 8.148, "beta": 107.51}, "sites": [["La", "4e", 0.2704, 0.2143, 0.4436], ["Cu", "4e", 0.2411, 0.7363, 0.6755], ["Se", "4e", 0.06, 0.7079, 0.8828], ["Se", "4e", 0.5004, 0.0084, 0.2294]], "relaxed_in": "r²SCAN+rVV10", "starting_structure": "a calculated one from the Alexandria database"}, "ground_state": {"method": "r²SCAN+rVV10", "program": "dft", "energy_above_hull_meV_per_atom": 46, "magnetic_order": "none"}, "notes_on_the_results": {"notes": ["The force constants were fitted to the forces in 86 randomly displaced supercells, without the long-range forces of Born charges, which couldn't be calculated.", "The direction of the lowest principal value lies along b.", "The conductivity would be 28% higher without four-phonon scattering, and 1% lower in the relaxation-time approximation.", "Our own correction for the longest sound waves, which phono3py's mesh samples poorly, gives 9% of the conductivity.", "The grains' walls are taken to scatter every phonon. The conductivity in grains includes 0.26 W/(m K) of tunnelling, which was calculated again with the walls' scattering added to the modes' widths. The values by axis within one grain include tunnelling.", "Tunnelling isn't calculated again for the mean values without four-phonon scattering and with one isotope of each element, but is held at 0.26 W/(m K).", "By the fitted force constants, the lowest optical mode at Γ is 33 cm⁻¹, with 46% of its kinetic energy on Cu, 31% on La and 23% on Se (22% on Se2); and the lowest mode of the waves that double the cell, at q = (1/2, 0, 0), is 14 cm⁻¹, moving the atoms mostly along b, with 72% of its kinetic energy on La and 25% on Se (24% on Se2). Under 40 cm⁻¹ the fit can be off by tens of cm⁻¹, and can hide a weak instability. A mode can be low because its atoms are heavy, so these shares needn't show which atom is held most loosely.", "At 300 K its phonons are strongly damped. Heat then also shifts their frequencies, which is left out, and can change the value by a third or more.", "A separate calculation of its harmonic spectrum, by frozen waves, found no imaginary mode at its own wavevectors.", "The remaining notes are on the crystal's structure and ground state.", "The crystal's relaxation moved far from the starting structure.", "The crystal lies 46 meV per atom above another structure of this formula, a measured one (COD 1532579) in space group P2_1/c too but with its atoms arranged differently."]}, "run_times": {"this_property": ["Drawing of randomly displaced supercells: 2 s on 4 vCPUs (AMD EPYC).", "r²SCAN+rVV10 single point, 90 runs: from 22 s (48 atoms, 18 k-points) to 5.1 min (80 atoms, 36 k-points) on 16 vCPUs, summing to 2.5 h.", "phono3py and FourPhonon, phonon Boltzmann transport with three-phonon scattering and randomly sampled four-phonon processes, after a fit of force constants to given forces (16 atoms, 441 three-phonon q-points): 5.2 min on 16 vCPUs (AMD EPYC).", "Together these used 42 vCPU-hours."]}}